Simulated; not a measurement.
{"formula": "Si", "space_group": "Fd-3m", "property": "the optical frequencies, with the atoms that move in each", "method": {"name": "lattice dynamics at Γ, starting from the crystal as relaxed in vdW-DF-cx", "program": "VASP 6.6.1", "run_in": "vdW-DF-cx", "as_run": ["VASP calculated the vibrations at Γ from displacements in vdW-DF-cx, for the relaxed crystal."], "in_general": "The harmonic frequencies at the zone centre of the primitive cell are calculated in the ground state's own method and magnetic order, for a metal or an insulator. They leave out the longitudinal shift, anharmonicity and the rest of the zone, so they can't show that a crystal is stable. Against 15 or more crystals' measurements, r²SCAN's and HSE06's highest frequency was typically 2 or 3% off, more if soft. Our DFT code gives the force constants, or VASP the forces on displaced atoms, from which our own scripts take them. The scripts impose the crystal's symmetry and the acoustic sum rule, and find the modes."}, "notes": ["VASP calculated the vibrations at Γ from displacements in vdW-DF-cx, for the relaxed crystal."], "structure": {"origin_choice": 2, "cell": {"a": 5.448}, "sites": [["Si", "8a", 0.125, 0.125, 0.125]], "relaxed_in": "vdW-DF-cx", "starting_structure": "a measured one from the Crystallography Open Database"}, "values": {"lowest_optical_vibration_at_Γ_in_cm⁻¹": 509, "highest_vibration_at_Γ_without_the_longitudinal_shift_in_cm⁻¹": 509}, "notes_on_the_results": {"notes": ["Optical vibrations at Γ in cm⁻¹: 509 (×3).", "The root mean square of all the frequencies at Γ, with the three acoustic ones as zero, is 360 cm⁻¹."]}, "run_times": {"this_calculation": ["VASP, vdW-DF-cx forces in one displaced cell for Γ phonons (2 atoms, 7×7×7 k-mesh): 20 s on 16 vCPUs (AMD EPYC)."]}}